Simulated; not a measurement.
{"formula": "AgBiZrS4", "space_group": "Imma", "property": "Bader charges", "method": {"name": "r²SCAN, with Bader's analysis of the density", "program": "our DFT code", "known_error": "In our tests on over 100 crystals, our DFT code's and VASP's mean charges of an element differed by 0.01 e in the median, and by about 0.3 e at most, in perchlorates, where our DFT code's match a calculation with all the electrons."}, "notes": ["Sites are numbered by element in the order of the structure's list, and are given only where an element's atoms differ by 0.05 e or more.", "A Bader charge is not an oxidation state: in a salt it's usually smaller, and in an alloy it also counts how the atoms share the space.", "Our own script averages the atoms' charges, and gives any maximum of the density on a bond between two like atoms of a non-metal or metalloid to those atoms.", "The values leave out spin–orbit coupling.", "The remaining notes are on the crystal's structure and ground state.", "r²SCAN puts Cu's and Ag's filled d levels too high, so such a compound's gap is typically 0.6 to 1.1 eV too narrow, and can close."], "structure": {"cell": {"a": 7.638, "b": 7.91, "c": 11.264}, "sites": [["Ag", "4e", 0, 0.25, 0.6313], ["Bi", "4a", 0, 0, 0], ["Zr", "4c", 0.25, 0.25, 0.25], ["S", "8h", 0, 0.0256, 0.2476], ["S", "8i", 0.2458, 0.25, 0.477]], "relaxed_in": "r²SCAN", "starting_structure": "a calculated one from the Alexandria database"}, "values": {"mean_charges_e": {"Ag": 0.51, "Bi": 1.41, "Zr": 2.19, "S": -1.03}, "charges_of_unlike_sites_e": {"S1": -1.07, "S2": -0.99}, "mean_basin_volumes_Å3": {"Ag": 23.6, "Bi": 21.4, "Zr": 12.8, "S": 28.1}}, "ground_state": {"method": "r²SCAN", "program": "our DFT code", "energy_above_hull_meV_per_atom": 0, "magnetic_order": "none"}, "run_times": {"this_property": ["Our DFT code, r²SCAN single point with Bader charges (14 atoms, 5×5×5 k-mesh): 28 s on 4 vCPUs (AMD EPYC)."]}}